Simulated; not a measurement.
{"material": "amorphous Ge₃₃As₈Te₅₉", "family": "infrared chalcogenide glasses", "design": {"base": "Te", "second": "As", "second_percent": 8, "third": "Ge", "third_percent": 33, "fourth": null, "fourth_percent": 0}, "nominal_atomic_percent": {"As": 8.0, "Ge": 33.0, "Te": 59.0}, "method": "One cell of this glass, which learned potentials quenched from the melt and DFT then relaxed. One cell's values scatter about the glass's. The melts were cooled under a load, which was chosen to bring six trial glasses near their measured densities. So fast a quench leaves more disorder than a real glass has, and the composition may really crystallise or unmix. VASP then calculated the cells in r²SCAN+rVV10 at one k-point, without spin. A cell counts as relaxed if no force is over 0.15 eV/Å. A learned potential proposes how the ions follow a strain or a field, and directions in which it slides are pinned. That can leave one cell's modulus a fifth too high. The moduli are Voigt's averages, an upper bound. Neighbours are counted within 0.4 Å of the sum of their covalent radii but not across four-membered rings, and their means are over the atoms. The mean bond length averages each kind of bond's median. The formation energy is from the elements' crystals and molecules, whose runs had their own cutoff and k-meshes, with no correction. The electrons' responses are plain r²SCAN's. The spectrum is of independent electrons on a finer mesh, with the empty bands raised by HSE06's shift. Tauc's line is fitted where α is 100,000 to 400,000 per cm. The index is at 1550 nm, from that spectrum alone. The index leaves out the defects' absorption, below the Tauc gap or under 0.25 eV in r²SCAN. A nearly gapless cell's index can be a fifth from the others'.", "check_against_measurements": {"summary": "Against measurements on chalcogenide films and glasses, this method's mean error, and its root-mean-square error in a change, were: density 3% low and 4% (32 cases, and 1 with no value); Young's modulus 14% low and 20% (32 cases); index 7% high and 11% (18 cases); dielectric constant κ 4% high and 24% (8 cases, and 2 with no value); Tauc gap 22% low and 29% (27 cases). Over amorphous materials of all sorts, they were 1% high and 2% for 50 bond lengths, and 1% high and 13% for 53 coordination numbers. Between like materials the Tauc gap did no better than predicting no change. There were too few cases to judge dielectric constant κ. No formation energy or thermal conductivity was compared.", "properties": {"density": {"bar": "met", "least_change_taken_as_resolved": "10%"}, "Young's modulus": {"bar": "missed, with an error in a change of 20%, against a bar of 13% and 44% for predicting no change", "least_change_taken_as_resolved": "22%"}, "refractive index": {"bar": "missed, with an error in a change of 11%, against a bar of 3.5% and 22% for predicting no change", "least_change_taken_as_resolved": "13%"}, "mean bond length": {"bar": "missed, with an error in a change of 2.7% among films, against a bar of 2% and 22% for predicting no change", "least_change_taken_as_resolved": "4%"}, "mean coordination number": {"bar": "missed, with an error in a change of 13% (15% among films), against a bar of 10% and 69% for predicting no change", "least_change_taken_as_resolved": "17%"}}, "failed": {"Tauc gap, between like materials": "an error in a change of 29%, against a bar of 9% and 24% for predicting no change"}}, "atoms_in_the_cell": {"As": 8, "Ge": 33, "Te": 59}, "density_g_per_cm3": 5.597, "youngs_modulus_gpa": 29.143, "mean_coordination": 2.68, "mean_bond_length_angstrom": 2.683, "formation_energy_ev_per_atom": 0.063, "bulk_modulus_gpa": 20.838, "shear_modulus_gpa": 11.502, "failures": [], "structure_from_the_learned_potential": {"cubic_cell_side_angstrom": 14.64, "positions_angstrom": {"As": [[13.609, 9.648, 8.038], [8.883, 12.004, 5.643], [11.509, 4.913, 8.576], [9.547, 5.14, 7.099], [12.811, 7.616, 12.77], [13.598, 11.479, 2.864], [6.596, 0.814, 0.256], [4.364, 5.856, 2.807]], "Ge": [[9.515, 10.405, 8.633], [2.412, 6.409, 6.71], [10.453, 0.931, 13.161], [14.078, 9.382, 1.45], [12.876, 11.229, 9.9], [12.582, 0.655, 10.309], [4.437, 11.107, 12.474], [10.098, 14.036, 2.264], [10.182, 9.806, 2.703], [6.898, 13.449, 5.981], [1.782, 9.749, 10.425], [11.269, 7.391, 0.009], [5.355, 0.089, 12.836], [7.841, 7.036, 1.213], [5.668, 11.148, 10.222], [2.484, 13.605, 3.472], [5.924, 5.69, 8.054], [8.547, 2.909, 7.517], [10.382, 4.01, 10.581], [3.323, 12.072, 7.238], [6.067, 3.887, 11.248], [12.48, 2.336, 3.86], [14.448, 6.039, 13.779], [0.994, 0.006, 8.155], [9.171, 1.772, 5.347], [1.318, 2.353, 2.155], [13.624, 3.258, 5.93], [4.772, 2.271, 4.392], [0.308, 6.434, 3.745], [0.083, 3.938, 9.967], [13.285, 3.885, 14.52], [6.606, 9.277, 3.908], [13.73, 14.512, 0.424]], "Te": [[7.858, 2.685, 13.569], [6.712, 8.811, 11.081], [5.818, 4.683, 13.9], [0.157, 7.884, 9.611], [9.173, 5.787, 12.064], [2.48, 4.862, 4.393], [10.817, 14.38, 4.891], [4.866, 12.062, 5.11], [5.963, 3.119, 7.522], [12.673, 13.276, 8.139], [0.895, 12.073, 6.305], [2.575, 4.074, 8.323], [6.281, 4.123, 3.129], [0.682, 2.002, 14.177], [2.971, 9.548, 3.432], [5.52, 8.728, 1.253], [11.226, 8.658, 7.655], [8.544, 13.696, 14.324], [13.521, 9.969, 13.568], [3.189, 13.33, 13.242], [12.119, 13.623, 12.398], [9.216, 9.929, 11.19], [5.102, 7.145, 6.131], [3.614, 14.208, 8.675], [2.877, 9.026, 12.66], [4.257, 1.911, 11.374], [13.679, 4.368, 2.534], [2.51, 11.617, 1.585], [10.132, 3.754, 4.022], [0.671, 12.062, 10.619], [11.632, 12.072, 1.214], [0.872, 9.44, 5.236], [7.946, 11.575, 3.103], [14.596, 0.17, 3.168], [13.892, 5.81, 6.286], [12.377, 3.059, 11.92], [12.022, 10.66, 4.759], [3.808, 0.927, 2.115], [7.06, 0.728, 4.117], [3.206, 4.951, 0.541], [4.304, 5.901, 10.093], [12.206, 7.774, 2.413], [10.203, 5.033, 14.636], [8.96, 1.91, 9.913], [11.54, 1.4, 0.987], [1.486, 5.242, 11.941], [0.609, 1.222, 10.507], [12.036, 2.439, 7.84], [9.802, 13.056, 8.5], [7.477, 10.067, 7.03], [3.758, 9.823, 8.617], [1.309, 7.375, 0.926], [9.242, 9.026, 14.581], [1.343, 2.091, 6.403], [8.737, 7.608, 3.769], [6.813, 14.261, 8.404], [7.306, 13.28, 11.722], [8.243, 6.559, 8.924], [6.253, 10.942, 14.405]]}}, "structure_relaxed_by_dft": {"cubic_cell_side_angstrom": 14.616, "positions_angstrom": {"As": [[13.649, 9.495, 7.902], [8.954, 12.124, 5.68], [11.538, 4.928, 8.563], [9.593, 5.254, 7.061], [12.754, 7.656, 12.703], [13.549, 11.342, 3.117], [6.497, 0.895, 0.215], [4.438, 5.894, 2.877]], "Ge": [[9.663, 10.235, 8.654], [1.93, 6.324, 6.873], [10.162, 0.796, 13.235], [14.047, 9.343, 1.443], [12.898, 11.043, 9.834], [12.542, 0.571, 10.386], [4.316, 11.087, 12.67], [9.988, 13.981, 2.366], [10.167, 9.704, 2.869], [6.934, 13.567, 5.959], [1.871, 9.611, 10.326], [11.222, 7.378, 14.605], [5.221, 0.091, 12.822], [7.902, 6.951, 1.419], [5.481, 11.294, 10.431], [2.462, 13.679, 3.684], [5.889, 5.884, 7.683], [8.551, 3.026, 7.402], [10.34, 4.02, 10.538], [3.32, 12.0, 7.153], [6.144, 3.892, 11.166], [12.504, 2.24, 3.791], [14.498, 6.134, 13.689], [0.852, 14.58, 8.12], [9.154, 1.923, 5.208], [1.214, 2.216, 2.081], [13.68, 3.104, 5.879], [4.802, 2.323, 4.4], [0.484, 6.448, 3.579], [0.09, 3.877, 10.02], [13.424, 3.916, 14.357], [6.744, 9.145, 4.285], [13.589, 14.303, 0.222]], "Te": [[7.774, 2.718, 13.43], [6.665, 8.957, 11.093], [5.924, 5.137, 13.783], [0.237, 7.726, 9.503], [9.239, 5.846, 12.075], [2.499, 4.771, 4.35], [10.919, 14.59, 4.934], [4.94, 12.056, 5.07], [5.958, 3.224, 7.403], [12.647, 13.216, 8.128], [0.899, 11.97, 6.182], [2.574, 4.099, 8.392], [6.388, 4.221, 3.313], [0.747, 2.019, 14.058], [3.013, 9.553, 3.473], [5.579, 8.513, 1.441], [11.301, 8.332, 7.82], [8.398, 13.581, 14.389], [13.431, 9.993, 13.561], [3.049, 13.332, 13.32], [11.836, 13.467, 12.37], [9.235, 9.941, 11.201], [5.004, 7.472, 5.764], [3.434, 14.095, 8.672], [2.893, 8.898, 12.61], [4.233, 2.018, 11.404], [13.676, 4.375, 2.407], [2.368, 11.678, 1.776], [10.281, 3.821, 3.833], [0.708, 11.891, 10.607], [11.722, 12.119, 1.362], [0.803, 9.255, 5.138], [8.077, 11.642, 3.179], [14.47, 0.084, 3.016], [13.903, 5.726, 6.135], [12.255, 2.925, 11.922], [11.866, 10.521, 4.923], [3.703, 1.075, 2.071], [7.065, 0.753, 3.98], [3.573, 4.783, 0.512], [4.301, 6.044, 9.794], [12.208, 7.649, 2.405], [10.25, 4.976, 14.576], [8.869, 1.95, 9.776], [11.527, 1.369, 0.878], [1.574, 5.26, 11.882], [0.592, 1.129, 10.553], [12.047, 2.425, 7.804], [9.88, 12.884, 8.554], [7.55, 10.234, 7.065], [3.869, 9.782, 8.548], [1.357, 7.472, 0.884], [9.155, 8.963, 0.017], [1.408, 1.98, 6.346], [8.856, 7.531, 4.019], [6.657, 0.091, 8.23], [7.145, 13.199, 11.722], [8.15, 6.649, 8.795], [6.086, 10.892, 0.03]]}}, "run_times": ["melt and quench on a learned NEP in LAMMPS, and an anneal on PET-MAD-S 1.6, 6 runs (100 atoms): 670 to 1,300 s each on 4 vCPUs (AMD EPYC, Intel Xeon).", "r²SCAN+rVV10 relaxation in VASP, 6 runs (100 atoms): 627 to 1,464 s each on 16 vCPUs (AMD EPYC, Intel Xeon).", "r²SCAN response to a field in VASP, with no result: 92 s on 16 vCPUs (Intel Xeon).", "r²SCAN+rVV10 elastic constants in VASP, 6 runs (100 atoms): 783 to 1,809 s each on 16 vCPUs (AMD EPYC, Intel Xeon).", "HSE06 levels in VASP, 4 runs (100 atoms): 204 to 262 s each on 16 vCPUs (AMD EPYC, Intel Xeon).", "r²SCAN optical spectrum in VASP, 4 runs (100 atoms): 505 to 1,579 s each on 16 vCPUs (AMD EPYC, Intel Xeon).", "r²SCAN response to a field in VASP, 3 runs (100 atoms): 3,239 to 7,159 s each on 16 vCPUs (AMD EPYC).", "r²SCAN+rVV10 force constants in VASP, 3 runs (100 atoms): 536 to 663 s each on 16 vCPUs (AMD EPYC, Intel Xeon)."]}